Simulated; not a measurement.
{"formula": "Ni2PdPt8", "space_group": "C2/m", "property": "relaxed structure and formation energy", "method": {"name": "r²SCAN", "program": "dft", "known_error": "On magnetic metals in our tests, it missed measured formation enthalpies by 0.08 eV per atom and volumes by 2% on average. Its competing phases and elements may have used any of our builds. Put on one zero, their energies agreed within 0.13 meV per atom in nine of ten, but about one magnetic run in fifty ended in another state."}, "notes": ["A learned potential took the relaxation's first steps, and DFT finished it. No distortion of lower symmetry was looked for, except any that an order of spins or orbitals brings, so the crystal may be unstable against one.", "The values with spin–orbit coupling rest on a further run, with no atom moved and the spins started along c. All the others leave it out.", "The hull is built from a list of measured and predicted phases of these elements, in the same method. Most of those were relaxed by a learned potential and then loosely by DFT, which in a few left the potential's cell as it was.", "In our tests the cohesive energies of 22 transition metals missed by 0.4 eV per atom on average, and a compound carries its elements' errors in proportion.", "The states at the Fermi level are averaged over about 0.1 eV.", "A label such as Pt1 counts that element's sites, in the structure's order.", "The formation energy is relative to ferromagnetic fcc Ni, fcc Pd (ferromagnetic in r²SCAN, unlike the real metal; the moments lower that metal by about 10 meV per Pd atom) and fcc Pt.", "Our list of phases has no other structure of this formula, so none was compared.", "r²SCAN can give a metal moments that are too large, or that the real one lacks, and can choose the wrong order."], "values": {"formation_energy_eV_per_atom": -0.075, "energy_above_hull_meV_per_atom": 10, "cohesive_energy_eV_per_atom": 5.42, "band_gap_eV": 0.0, "states_at_fermi_level_per_eV_per_atom": 0.96, "unenhanced_sommerfeld_coefficient_mJ_per_K2_per_mol_of_atoms": 2.26, "density_g_per_cm3": 18.5, "volume_Å3_per_atom": 14.56, "magnetic_order": "ferromagnetic", "kind_of_order_is_decided_in_this_method": true, "net_moment_μB_per_formula_unit": 4.45, "formation_energy_with_spin_orbit_eV_per_atom": -0.067, "band_gap_with_spin_orbit_eV": 0.0, "states_at_fermi_level_with_spin_orbit_per_eV_per_atom": 1.03, "dimensions_of_bonding": 3, "is_polar": false, "nearest_neighbours_Å": {"Ni–Pt": 2.61, "Pd–Pt": 2.74}, "neighbours": {"Ni": "10 Pt at 2.61 to 2.78 Å and 2 Ni at 2.76 Å [cuboctahedron]", "Pd": "12 Pt at 2.74 to 2.82 Å [cuboctahedron]", "Pt1": "3 Ni at 2.67 Å, 8 Pt at 2.69 to 2.91 Å and 1 Pd at 2.80 Å [cuboctahedron]", "Pt2": "3 Ni (1 at 2.67 and 2 at 2.78 Å), 8 Pt at 2.68 to 2.76 Å and 1 Pd at 2.74 Å [cuboctahedron]", "Pt3": "3 Ni (1 at 2.61 and 2 at 2.64 Å), 7 Pt at 2.69 to 2.87 Å and 2 Pd at 2.82 Å [cuboctahedron]", "Pt4": "1 Ni at 2.71 Å, 9 Pt at 2.73 to 2.87 Å and 2 Pd at 2.77 Å [cuboctahedron]"}, "shortest_distances_of_other_pairs_Å": {"Ni–Pd": 3.85, "Pd–Pd": 3.87}, "lowest_mixture_of_other_formulas": [{"formula": "Ni2Pt7", "space_group": "P-31m", "share_of_atoms": 0.636, "formation_energy_eV_per_atom": -0.093, "structure_is_from": "Alexandria"}, {"formula": "PdPt3", "space_group": "Cmmm", "share_of_atoms": 0.202, "formation_energy_eV_per_atom": -0.03, "structure_is_from": "Alexandria"}, {"formula": "NiPdPt2", "space_group": "P4/mmm", "share_of_atoms": 0.162, "formation_energy_eV_per_atom": -0.12, "structure_is_from": "Alexandria"}], "energy_above_that_mixture_meV_per_atom": 10}, "structure": {"cell": {"a": 13.977, "b": 3.865, "c": 6.169, "beta": 105.97}, "sites": [["Ni", "4i", 0.2724, 0, 0.3618], ["Pd", "2a", 0, 0, 0], ["Pt", "4i", 0.0981, 0, 0.4608], ["Pt", "4i", 0.1831, 0, 0.9188], ["Pt", "4i", 0.3559, 0, 0.7967], ["Pt", "4i", 0.4518, 0, 0.2731]], "relaxed_in": "r²SCAN", "before_relaxation": {"source": "a calculated one from the Alexandria database", "space_group": "C2/m", "cell": {"a": 14.059, "b": 3.91, "c": 6.205, "beta": 105.8}, "sites": [["Ni", "4i", 0.2723, 0, 0.3631], ["Pd", "2a", 0, 0, 0], ["Pt", "4i", 0.0984, 0, 0.4605], ["Pt", "4i", 0.1833, 0, 0.9152], ["Pt", "4i", 0.3575, 0, 0.8006], ["Pt", "4i", 0.4517, 0, 0.2737]]}}, "run_times": {"relaxation_and_ground_state": ["The learned potential PET-OMat, first guess at the structure, which DFT may not use (11 atoms): 9 s on 4 vCPUs (Intel Xeon).", "r²SCAN single point, 2 runs (11 atoms): 24 s (336 k-points, light settings) and 27 s (72 k-points, spin-polarised) on 4 vCPUs (AMD EPYC).", "r²SCAN single point, 21 runs (spin-polarised): from 19 s (11 atoms, 336 k-points, light settings) to 4.0 min (44 atoms, 160 k-points) on 16 vCPUs (AMD EPYC), summing to 17 min.", "r²SCAN relaxation, 3 runs (spin-polarised): from 29 s (11 atoms, 240 k-points, 5 steps) to 6.9 min (44 atoms, 160 k-points, 4 steps) on 16 vCPUs (AMD EPYC), summing to 8.4 min.", "r²SCAN single point with band energies (11 atoms, 640 k-points, bands at 404 k-points, spin-polarised): 75 s on 16 vCPUs (AMD EPYC).", "r²SCAN single point with density of states (11 atoms, 135 k-points, 1,080-point k-mesh for the density of states, spin-polarised): 22 s on 16 vCPUs (AMD EPYC).", "r²SCAN+SOC single point with density of states (11 atoms, 135 k-points, 1,080-point k-mesh for the density of states): 99 s on 16 vCPUs (AMD EPYC).", "Together these used 7.8 vCPU-hours."]}}